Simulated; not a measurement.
{"formula": "C15H12N2O4S", "space_group": "P-1", "property": "spin–orbit splittings at the band edges", "method": {"name": "r²SCAN with spin–orbit coupling", "program": "dft", "known_error": "In our tests on 11 semiconductors with no atom heavier than tellurium, r²SCAN's split-off energies were typically 5% under the measured ones (in Carrier and Wei, arXiv:cond-mat/0403409), while its gaps are usually too narrow, and its spin splittings have had only one test against measurement (Sakano et al., arXiv:1205.3005)."}, "notes": ["The bands, and so the gap, were made self-consistent with spin–orbit coupling, with no atom moved.", "The crystal has an inversion, which with time reversal keeps every level twofold, so no band's spins are split.", "Coordinates of k are in the reciprocal axes of the conventional cell."], "caution": "The crystal's structure or ground state is in some doubt; see the notes after the results.", "values": {"r²SCAN_gap_without_the_coupling_eV": 1.8, "r²SCAN_gap_with_the_coupling_eV": 1.8, "valence_top_at": "zone-boundary point k = (0.5, 0, −0.5)", "conduction_bottom_at": "zone-boundary point k = (0, 0, 0.5)", "valence_spin_splitting_meV": 0, "valence_spin_splitting_coefficient_α_eV_Å": 0, "conduction_spin_splitting_meV": 0, "conduction_spin_splitting_coefficient_α_eV_Å": 0}, "structure": {"cell": {"a": 7.986, "b": 9.456, "c": 10.066, "alpha": 106.45, "beta": 96.96, "gamma": 113.54}, "sites": [["C", "2i", 0.0096, 0.2613, 0.1263], ["C", "2i", 0.0694, 0.4341, 0.1944], ["C", "2i", 0.0843, 0.2251, 0.0133], ["C", "2i", 0.1357, 0.7843, 0.6924], ["C", "2i", 0.1582, 0.631, 0.6806], ["C", "2i", 0.1915, 0.5299, 0.1329], ["C", "2i", 0.2114, 0.1751, 0.6438], ["C", "2i", 0.2614, 0.8175, 0.2819], ["C", "2i", 0.2762, 0.7069, 0.1665], ["C", "2i", 0.295, 0.0904, 0.4358], ["C", "2i", 0.3091, 0.9852, 0.3121], ["C", "2i", 0.3314, 0.2414, 0.4203], ["C", "2i", 0.3441, 0.3486, 0.6563], ["C", "2i", 0.3708, 0.2306, 0.2885], ["C", "2i", 0.3844, 0.7681, 0.0761], ["H", "2i", 0.0142, 0.7562, 0.6082], ["H", "2i", 0.0674, 0.1061, 0.9464], ["H", "2i", 0.0642, 0.1464, 0.6009], ["H", "2i", 0.179, 0.5783, 0.5765], ["H", "2i", 0.1987, 0.769, 0.359], ["H", "2i", 0.2285, 0.1618, 0.748], ["H", "2i", 0.2636, 0.8792, 0.6844], ["H", "2i", 0.2778, 0.661, 0.7668], ["H", "2i", 0.3095, 0.4368, 0.7278], ["H", "2i", 0.3787, 0.0415, 0.1264], ["H", "2i", 0.4024, 0.3177, 0.2344], ["H", "2i", 0.4914, 0.377, 0.6981], ["O", "2i", 0.0102, 0.4961, 0.3082], ["O", "2i", 0.1097, 0.8548, 0.8307], ["O", "2i", 0.2528, 0.0529, 0.5511], ["O", "2i", 0.3237, 0.3689, 0.52], ["N", "2i", 0.3578, 0.0777, 0.2251], ["N", "2i", 0.4809, 0.8203, 1.0066], ["S", "2i", 0.231, 0.4026, 0.9921]], "relaxed_in": "r²SCAN+rVV10", "starting_structure": "a measured one from the Crystallography Open Database"}, "ground_state": {"method": "r²SCAN+rVV10", "program": "dft", "energy_above_hull_meV_per_atom": 336, "magnetic_order": "none"}, "notes_on_the_results": {"notes": ["Without the coupling, neither edge is a threefold level that lies clear of the other bands, so no split-off energy is given.", "The remaining notes are on the crystal's structure and ground state.", "In our tests on crystals of molecules, so narrow a gap in r²SCAN+rVV10 was typically 25 to 40% narrower than HSE06's, which may itself be too narrow."]}, "run_times": {"this_property": ["r²SCAN single point, 2 runs (68 atoms): 11 s (18 k-points) and 22 s (60 k-points) on 16 vCPUs (AMD EPYC).", "r²SCAN single point with band energies, 2 runs (68 atoms, 18 k-points): 29 s (bands at 44 k-points) and 36 s (bands at 95 k-points) on 16 vCPUs.", "r²SCAN+SOC single point with band energies (68 atoms, 18 k-points, with a search for the band edges over many further k-points): 25 s on 16 vCPUs (AMD EPYC).", "Together these used 33 vCPU-minutes."]}}